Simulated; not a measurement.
{"formula": "CaPtSn4", "space_group": "P2_1/m", "property": "Mössbauer parameters", "of": {"nucleus": "119Sn"}, "method": {"name": "r²SCAN", "program": "dft", "known_error": "In our tests its isomer shifts missed 27 measured ones by 0.12 mm/s on average, and its splittings were typically a quarter off, and too large for tin(II)."}, "notes": ["The parameters are for atoms at rest. Velocities are for the γ ray of 23.87 keV. The splitting has the sign of eQVzz, for the excited level's tabulated quadrupole moment Q of −132 mb (Stone, IAEA, INDC(NDS)-0833, 2021). A site's number counts its element's sites in the structure's order.", "The isomer shift is against CaSnO₃ or SnO₂, from the density at the nucleus by a straight line that is fitted to the measured shifts of 27 sites. How well it ranks similar crystals hasn't been tested.", "Spin–orbit coupling is left out, which can move the gradients at and beside Pt and Sn. In our tests it moved some heavy elements' by next to nothing, and Bi's in Bi₂Se₃ by over half.", "Where the asymmetry is near 1, the signs and Vzz's axis say little.", "The remaining notes are on the crystal's structure and ground state.", "r²SCAN puts grey tin, the reference for Sn, about 0.1 eV per atom too far below white tin, the metal (against the real difference in Mehl et al., arXiv:2010.07168). So a metal's formation energy can be about 0.1 eV too high for each Sn atom, as our fit to measured intermetallics also finds, with a wide scatter. That changes its energy above the hull only where elemental Sn is a competing phase."], "values": {"sites": {"Sn1": {"isomer_shift_mm_per_s": 2.51, "quadrupole_splitting_mm_per_s": 0.48, "Vzz_1e21_V_per_m2": -5.21, "asymmetry": 0.84, "Vzz_axis": "at 45° to its shortest bond (to Sn)"}, "Sn2": {"isomer_shift_mm_per_s": 2.42, "quadrupole_splitting_mm_per_s": 0.91, "Vzz_1e21_V_per_m2": -11.0, "asymmetry": 0.07, "Vzz_axis": "towards a neighbouring Pt"}, "Sn3": {"isomer_shift_mm_per_s": 2.21, "quadrupole_splitting_mm_per_s": -1.13, "Vzz_1e21_V_per_m2": 13.5, "asymmetry": 0.13, "Vzz_axis": "at 86° to its shortest bond (to Pt)"}}, "mean_isomer_shift_mm_per_s": 2.34}, "structure": {"cell": {"a": 4.339, "b": 7.86, "c": 8.993, "beta": 103.32}, "sites": [["Ca", "2e", 0.3613, 0.25, 0.7364], ["Pt", "2e", 0.7135, 0.25, 0.4193], ["Sn", "2a", 0, 0, 0], ["Sn", "2e", 0.5543, 0.25, 0.1089], ["Sn", "4f", 0.1888, 0.0354, 0.3702]], "relaxed_in": "r²SCAN", "starting_structure": "a calculated one from the Alexandria database"}, "ground_state": {"method": "r²SCAN", "program": "dft", "energy_above_hull_meV_per_atom": 106, "magnetic_order": "none"}, "notes_on_the_results": {"notes": ["By Löwdin's projections, Sn1's valence shell holds 1.55 s and 2.59 p electrons, of which the p orbital along the axis of Vzz holds 0.89 electrons, and the two across it 0.85 each on average; Sn2's valence shell holds 1.54 s and 2.55 p electrons, of which the p orbital along the axis of Vzz holds 0.96 electrons, and the two across it 0.80 each on average; Sn3's valence shell holds 1.52 s and 2.69 p electrons, of which the p orbital along the axis of Vzz holds 0.78 electrons, and the two across it 0.96 each on average. These counts move charge from anions to cations, so they compare only between sites with like neighbours, and to about 0.03 electron. In our tests an imbalance of under 0.2 electron followed the gradient poorly. In a few test crystals an s electron was worth about +3.6 mm/s of shift, and a p electron −0.4."]}, "run_times": {"this_property": ["r²SCAN single point with electric field gradients, 2 runs (12 atoms): 16 s (600 k-points) and 20 s (350 k-points) on 16 vCPUs.", "r²SCAN single point (12 atoms, 330 k-points): 15 s on 16 vCPUs (AMD EPYC).", "Together these used 14 vCPU-minutes."]}}